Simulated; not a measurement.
{"formula": "LaZnAsO", "space_group": "P4/nmm", "property": "point defect", "of": {"defect": "O on As's site"}, "method": {"name": "HSE06 supercell at one k-point, with the atoms held where r²SCAN left them after a search in PBEsol, and corrected for its size", "program": "VASP 6.6.1, with our DFT code for the band gap and the permittivities, and pydefect 0.10.1 for the correction", "known_error": "This sort of defect wasn't checked systematically, but donors' levels deeper than 0.1 eV were 0.3 eV from measured ones on average, and anion vacancies' 0.5 eV."}, "notes": ["Charges from +1 to −1 were calculated, in a supercell of 64 atoms whose images lie 11.6 Å apart. There, at one mean-value k-point, away from Γ, VASP relaxed ten defect structures with PBEsol, and then, with r²SCAN, the best at each charge that the defect held. A relaxation stops, often at its first step in the second functional, once it is predicted to gain under 4 meV more in the first or 8 meV in the second, and that gain is counted. One that runs out of steps may have up to 50 meV left. The size correction (after Kumagai and Oba) uses a static permittivity of 20 to 26 by axis.", "Only the nearest neighbours are listed, so longer bonds may be left out."], "structure": {"origin_choice": 2, "cell": {"a": 4.09, "c": 9.109}, "sites": [["La", "2c", 0.25, 0.25, 0.3662], ["Zn", "2a", 0.75, 0.25, 0], ["As", "2c", 0.25, 0.25, 0.8314], ["O", "2b", 0.75, 0.25, 0.5]], "relaxed_in": "r²SCAN", "starting_structure": "a calculated one from the Materials Project"}, "values": {"host_band_gap_eV": 1.31, "stable_charges": [1, -1], "transition_levels": [{"charges": "+1/-1", "above_valence_band_eV": 0.89, "below_conduction_band_eV": 0.42}]}, "ground_state": {"method": "r²SCAN", "program": "our DFT code", "energy_above_hull_meV_per_atom": 0, "magnetic_order": "none"}, "notes_on_the_results": {"notes": ["VASP then ran HSE06 on three of the defect's structures and on the perfect cell, with the atoms held. Those are the states that were stable in r²SCAN or might become so, and the hybrid hasn't tested any other charge. The valence-band top is the perfect cell's highest level, moved by r²SCAN's step from its k-point to the true top, and the gap of 1.3 eV is HSE06's by our DFT code.", "As the Fermi level rises through the gap, the defect's charge goes from +1 to −1. (+1/−1) lies 0.89 eV above the valence-band top and 0.42 eV below the conduction-band bottom. It takes more than one electron at once (negative U), and there the charge 0 lies 0.33 eV higher.", "Counting from the valence-band top, the study from r²SCAN's energies, in the same gap, has (+1/−1) at 0.78 eV.", "At a charge of +1, it has 4 Zn at 2.11 to 2.14 Å, where As had 4 Zn at 2.56 Å and 4 La at 3.41 Å (of which 4 La are now 3.90 to 3.93 Å away), and lies 0.8 Å off the site. At a charge of −1, it has 1 Zn at 1.93 Å and 2 La at 2.36 Å, where As had 4 Zn at 2.56 Å and 4 La at 3.41 Å (of which 2 La are now 4.13 Å away and 3 Zn are now 3.22 to 3.63 Å away), and lies 1.4 Å off the site.", "The remaining notes are on the crystal's structure and ground state.", "At its size, the gap in r²SCAN is typically 20 to 40% too narrow, by our tests, and can be under half the real one."]}, "run_times": {"this_property": ["Our DFT code, r²SCAN single point (8 atoms, 64 k-points): 7 s on 4 vCPUs (AMD EPYC).", "Our DFT code, HSE06 single point with band energies (8 atoms, 147 k-points, bands at 3 k-points): 74 s on 16 vCPUs (AMD EPYC).", "Our DFT code, r²SCAN single point with band energies (8 atoms, 128 k-points, bands at 4 k-points): 8 s on 4 vCPUs (AMD EPYC).", "Our DFT code, r²SCAN DFPT Γ-point phonons, permittivity and Born charges with their ground state (8 atoms, 144 k-points, 1,152-point k-mesh for the density and further k-points of its own for the field's response): 57 s on 16 vCPUs (AMD EPYC).", "pydefect, finite-size charge corrections, 11 runs: 2 to 3 s each on 4 vCPUs (AMD EPYC), summing to 24 s.", "Its runs, timed or not, include those on the perfect crystal, and the semilocal search for the defect's structures."]}}